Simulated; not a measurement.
{"conductor": "TaN (WC type)", "space_group": "P-6m2 (187)", "shape": "a free-standing wire along [10-10]", "atoms_in_the_bare_cut's_repeat": "Ta6N6", "nominal_diameter_nm_at_r²SCAN's_lattice": 0.57, "series": ["The wires of TaN (WC type) along [10-10]"], "about": "The ballistic conductance counts the channels that are open along the current, with the atoms at rest. It's the most that this perfect periodic structure could pass, with ideal contacts, and isn't a resistivity: a real line conducts far less once it's longer than a mean free path, and roughness can scatter its surface's states most.", "method": "Plane-wave PAW DFT in VASP, in r²SCAN, PBEsol and RPBE, at 450 eV, with the datasets N and Ta_pv, about 11 Å of vacuum and no dipole correction. The structure is r²SCAN's, and in PBEsol and RPBE it's scaled evenly to that method's own bulk volume, without being relaxed again. The self-consistent run, which gives the work function, has a Gaussian smearing of 0.06 eV, and k-points that span 60 Å or more. In its fixed potential we took the bands and their slopes at 68 k-points in r²SCAN, on a mesh that is 5 times as fine near the Fermi level. Our own script then continued each level linearly across its cell of that mesh, found the chemical potential at 300 K, and averaged the number of open channels over the electrons' energies. The bulk's values are calculated likewise, along the same direction. The nominal diameter and cross-section are those of a cylinder that holds the conductor's atoms at the bulk's mean volume for an atom. The excess energy is at 0 K, over as much of the bulk crystal as its atoms make. 1 fΩ m² is 10⁻¹⁵ Ω m², and one quantum is 77.5 µS.", "structure_found_by": "Of the round cuts of about this diameter through the crystal, we took the one that breaks the fewest bonds for its girth and keeps near the formula, by a count of bonds and not by DFT. It keeps r²SCAN's bulk lattice along its axis, in the shortest repeat. PBEsol relaxed all its atoms, both as cut and from a shaken start with no symmetry. The shaken one ended no lower, to within 5 meV, so r²SCAN then relaxed the other. Longer repeats and other packings weren't searched, so it needn't be the lowest form, and a real wire might reconstruct or break up. r²SCAN's relaxation has 0.1 eV of smearing, and k-points that span 40 Å or more. With those it also tried a start with parallel moments and one with mixed signs. No moment of 0.1 μB stayed that lowers the cell by 3 meV. r²SCAN's final run at that structure had no spin and a conductance along [10-10] of 0.0092 per fΩ m². Another start ended 11 meV lower, with a largest moment of 0.09 μB and a conductance along [10-10] of 0.0139 per fΩ m². On k-points that span 150 Å, a new start gained 11.0 meV at best. We then relaxed it once more, from that other start, at positions that it had reached in an earlier relaxation, with those k-points and the final run's smearing, and with each stage taking the last one's density. It then lay 2352 meV below the first of those two states. The results are all at this last structure, where the other methods start from its moments, and take a start from larger ones only if it ends over 3 meV lower. Another magnetic order may be lower still.", "tests": "Our sums gave free electrons' exact conductance within 1% in one, two and three dimensions, but they can miscount at a node or a small gap, usually upwards, unless the mesh there is very fine. Several metals' bulk conductances are within about 1% of those that a second code, our DFT code, gave by another method, and CoSi's and CuAl2's within 3%. A finer mesh moved most tested bulks' by at most about 1%. In six wires, of Cu, Ru, Mo, NiAl, CoSi and NbAs, a cutoff of 600 eV, 5 Å more vacuum or denser k-points in the self-consistent run moved r²SCAN's conductance by at most 1.3%, its excess energy by 0.2% and its work function by 0.09 eV (2%). Two other settings matter more. ", "lab_check": "The conductance hasn't been checked against measurements. The work functions missed our check, on 24 clean faces of ten elements, in films of 1.5 nm or more, against Derry, Kern and Worth's recommended values (as arXiv:1902.07811 quotes them). On average r²SCAN's were 0.28 eV (5.9%) off, PBEsol's 0.20 eV (4.2%) and RPBE's 0.41 eV (8.7%), mostly too low, where our mark was 5%. Their changes between faces were 38 to 43% off, against a mark of 35%, though about 89% had the right sign.", "doubts": ["Some of these results are doubtful; see the notes after them."], "results": {"r²SCAN": {"ballistic_conductance_along": {"[10-10]": {"in_quanta_of_2e2_over_h": 0.998, "per_area_of_the_cross_section_per_fOhm_m2": 0.304, "the_bulk's_per_fOhm_m2": 0.0358, "over_the_bulk's": 8.49, "quanta_with_the_chemical_potential_shifted_by_eV": {"-0.2": 0.933, "-0.1": 0.989, "+0.1": 0.905, "+0.2": 0.694}, "percent_in_the_up_spin": 50, "conductivity_over_the_bulk's_if_all_states_had_one_lifetime": 5.13}}, "density_of_states_at_the_chemical_potential_per_eV_and_atom_of_the_conductor": 0.232, "the_bulk's_density_of_states": 0.0277, "work_function_eV": 3.72, "excess_energy_eV_per_atom": 1.438, "excess_energy_per_nominal_surface_J_m2": 3.04, "moments_in_the_atoms'_spheres_muB": {"least": -0.34, "most": 0.38, "sum": 0.36}}, "PBEsol": {"lengths_scaled_by": 0.9952, "ballistic_conductance_along": {"[10-10]": {"in_quanta_of_2e2_over_h": 1.78, "per_area_of_the_cross_section_per_fOhm_m2": 0.548, "the_bulk's_per_fOhm_m2": 0.0464, "over_the_bulk's": 11.8, "quanta_with_the_chemical_potential_shifted_by_eV": {"-0.2": 0.923, "-0.1": 1.28, "+0.1": 1.24, "+0.2": 1.08}, "percent_in_the_up_spin": 47, "conductivity_over_the_bulk's_if_all_states_had_one_lifetime": 5.01}}, "density_of_states_at_the_chemical_potential_per_eV_and_atom_of_the_conductor": 0.849, "the_bulk's_density_of_states": 0.0345, "work_function_eV": 3.62, "excess_energy_eV_per_atom": 1.506, "excess_energy_per_nominal_surface_J_m2": 3.21, "moments_in_the_atoms'_spheres_muB": {"least": -0.25, "most": 0.28, "sum": 0.18}}, "RPBE": {"lengths_scaled_by": 1.0087, "ballistic_conductance_along": {"[10-10]": {"in_quanta_of_2e2_over_h": 1.05, "per_area_of_the_cross_section_per_fOhm_m2": 0.314, "the_bulk's_per_fOhm_m2": 0.0413, "over_the_bulk's": 7.6, "quanta_with_the_chemical_potential_shifted_by_eV": {"-0.2": 1.06, "-0.1": 1.35, "+0.1": 1.29, "+0.2": 1.07}, "percent_in_the_up_spin": 51, "conductivity_over_the_bulk's_if_all_states_had_one_lifetime": 4.14}}, "density_of_states_at_the_chemical_potential_per_eV_and_atom_of_the_conductor": 0.338, "the_bulk's_density_of_states": 0.034, "work_function_eV": 3.55, "excess_energy_eV_per_atom": 1.183, "excess_energy_per_nominal_surface_J_m2": 2.46, "moments_in_the_atoms'_spheres_muB": {"least": -0.29, "most": 0.34, "sum": 0.36}}, "PBEsol+SOC": {"no_result": "It's magnetic in PBEsol, and we added spin–orbit coupling only where there are no moments."}}, "agreement_on_the_conductance_per_area": {"[10-10]": {"range_across_methods_as_percent_of_their_mean": 63, "it_is": "above the bulk's in every method"}}, "inside_the_wire": {"about": "In r²SCAN. The shares of the conductance along [10-10] weigh each state by its projections on the atoms' spheres, which favour d orbitals.", "a_bond_joins_atoms_of_the_ideal_cut_within_A": 2.67, "percent_of_the_bulk's_bonds_lost": 39, "mean_change_in_a_bond's_length_percent": 2.4, "widest_distance_across_between_nuclei_A": 5.0, "percent_of_atoms_that_lost_a_bond": 92, "percent_of_the_conductance_on_those": 98}, "structure_in_r²SCAN": {"repeat_A": [[5.0874, 0.0, 0.0]], "currents'_directions": {"[10-10]": [1.0, 0.0, 0.0]}, "atoms_A": [["N", 1.506, 4.749, 5.419], ["N", 4.052, 3.958, 8.586], ["Ta", 0.538, 4.994, 7.283], ["Ta", -0.411, 2.507, 7.259], ["N", 4.067, 3.989, 5.953], ["Ta", 3.066, 5.697, 8.76], ["Ta", 2.268, 2.898, 8.551], ["Ta", 3.074, 5.738, 5.848], ["Ta", 2.278, 2.939, 5.951], ["N", 1.496, 4.689, 9.148], ["N", 2.131, 6.622, 7.317], ["N", 1.372, 1.621, 7.22]], "their_moments_muB": [0.0, 0.02, 0.05, 0.15, 0.02, -0.34, 0.06, 0.38, 0.0, 0.02, 0.01, -0.01]}, "notes_on_the_results": {"doubts": ["An atom moved by 1.7 Å from the ideal cut, so this has partly rebuilt itself, and may no longer have the named faces or the crystal's packing.", "It has moments in r²SCAN, unlike the bulk in these runs. r²SCAN tends to overestimate a metal's moments, so they may be too large or spurious.", "In r²SCAN two starts ended in different states of the spins, and this is the lowest that we found."]}, "run_times": ["r²SCAN relaxation of a bulk crystal, in VASP, 2 runs (2 atoms): 12 to 44 s each on 16 vCPUs (AMD EPYC, Intel Xeon).", "r²SCAN bands of a bulk crystal, in VASP (2 atoms): 494 s on 16 vCPUs (AMD EPYC).", "PBEsol relaxation of a bulk crystal, in VASP, 2 runs (2 atoms): 13 to 15 s each on 16 vCPUs (Intel Xeon).", "PBEsol bands of a bulk crystal, in VASP (2 atoms): 133 s on 16 vCPUs (Intel Xeon).", "RPBE relaxation of a bulk crystal, in VASP, 2 runs (2 atoms): 20 to 30 s each on 16 vCPUs (AMD EPYC).", "RPBE bands of a bulk crystal, in VASP (2 atoms): 160 s on 16 vCPUs (AMD EPYC).", "PBEsol bands with spin–orbit coupling of a bulk crystal, in VASP (2 atoms): 772 s on 16 vCPUs (AMD EPYC).", "PBEsol relaxation of a wire, in VASP, 2 runs (12 atoms): 100 to 103 s each on 32 vCPUs (AMD EPYC, Intel Xeon).", "r²SCAN relaxation of a wire, in VASP (12 atoms): 171 s on 32 vCPUs (Intel Xeon).", "r²SCAN single point of a wire, in VASP, 7 runs (12 atoms): 153 to 1,029 s each on 32 vCPUs (AMD EPYC, Intel Xeon).", "r²SCAN bands of a wire, in VASP, 2 runs (12 atoms): 614 to 1,203 s each on 32 vCPUs (AMD EPYC, Intel Xeon).", "single point or bands in VASP, with no result: 4,060 s on 32 vCPUs (AMD EPYC).", "r²SCAN single point of a bulk crystal, in VASP (2 atoms): 357 s on 16 vCPUs (AMD EPYC).", "PBEsol bands of a wire, in VASP, 2 runs (12 atoms): 365 to 659 s each on 32 vCPUs (AMD EPYC).", "PBEsol single point of a bulk crystal, in VASP (2 atoms): 46 s on 16 vCPUs (Intel Xeon).", "RPBE bands of a wire, in VASP, 2 runs (12 atoms): 362 to 454 s each on 32 vCPUs (AMD EPYC).", "RPBE single point of a bulk crystal, in VASP (2 atoms): 32 s on 16 vCPUs (Intel Xeon).", "PBEsol bands with spin–orbit coupling of a wire, in VASP (12 atoms): 1,118 s on 32 vCPUs (AMD EPYC).", "r²SCAN relaxation and then bands of a wire, in VASP (12 atoms): 4,535 s on 32 vCPUs (AMD EPYC).", "PBEsol single point of a wire, in VASP (12 atoms): 70 s on 32 vCPUs (AMD EPYC).", "RPBE single point of a wire, in VASP (12 atoms): 119 s on 32 vCPUs (AMD EPYC)."]}